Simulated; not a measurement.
{"formula": "ThSiO4", "space_group": "P2_1/c", "property": "electronic permittivity and Born charges", "method": {"name": "HSE06 perturbation theory, with the ions held, on the structure from r²SCAN", "program": "dft", "known_error": "In our tests of HSE06 on 19 crystals without moments, the electronic permittivity was typically 2% from the measured one, and at worst 35% too low."}, "notes": ["The indices and the reflectance, at normal incidence, hold well below the gap and above the vibrations, and the polarisability is by Clausius and Mossotti's relation. A single permittivity is a mean over directions, and the single index and the reflectance follow from the mean electronic permittivity. The principal indices are listed lowest first, and the birefringence is their spread.", "Tensors have x along a and y in the plane of a and b, and a Born tensor is that of the atom at its site's listed position, with a row for each direction of the field. An element's sites are numbered in the structure's order.", "The structure's stability wasn't tested in HSE06.", "The values leave out spin–orbit coupling.", "The remaining notes are on the crystal's structure and ground state.", "A real form can lie above another if it is made at high pressure or temperature. DFT can also misrank two forms, as r²SCAN puts rutile above anatase, and hcp Co above bcc.", "The gap in r²SCAN is typically 20 to 30% too narrow, by our tests."], "values": {"electronic_permittivity": 3.62, "refractive_index": 1.9, "principal_refractive_indices": [1.894, 1.897, 1.916], "birefringence": 0.021, "reflectance_below_the_gap": 0.097, "electronic_polarisability_Å3_per_formula_unit": 8.3, "electronic_permittivity_tensor": [[3.66, 0, -0.02], [0, 3.59, 0], [-0.02, 0, 3.61]], "born_charges_e": [{"site": "Th", "mean": 5.59, "tensor": [[5.27, -0.02, -0.17], [0.11, 5.75, -0.05], [-0.17, -0.14, 5.75]]}, {"site": "Si", "mean": 3.29, "tensor": [[3.77, 0.08, 0.04], [-0.01, 3.1, 0.11], [0.06, 0.07, 3.0]]}, {"site": "O1", "mean": -2.23, "tensor": [[-1.84, -0.27, -0.03], [-0.29, -2.55, 0.04], [-0.01, 0.14, -2.29]]}, {"site": "O2", "mean": -2.23, "tensor": [[-2.47, 0.13, 0.08], [0.12, -2.99, -0.23], [0.05, -0.33, -1.23]]}, {"site": "O3", "mean": -2.23, "tensor": [[-2.35, 0.1, 0.03], [0.15, -1.88, -0.69], [0.05, -0.63, -2.44]]}, {"site": "O4", "mean": -2.2, "tensor": [[-2.38, -0.08, 0.05], [-0.1, -1.43, 0.7], [0.02, 0.65, -2.78]]}]}, "measured": ["Measured: refractive index 1.9 (huttonite (monazite type), single crystal, at 589 nm, mean index, natural mineral)."], "structure": {"cell": {"a": 6.511, "b": 6.983, "c": 8.101, "beta": 125.88}, "sites": [["Th", "4e", 0.1853, 0.1541, 0.2834], ["Si", "4e", 0.3097, 0.6622, 0.1978], ["O", "4e", 0.1076, 0.6611, 0.6118], ["O", "4e", 0.1767, 0.002, 0.7485], ["O", "4e", 0.3455, 0.6052, 0.0212], ["O", "4e", 0.3991, 0.2138, 0.12]], "relaxed_in": "r²SCAN", "starting_structure": "a measured one from the Crystallography Open Database"}, "ground_state": {"method": "r²SCAN", "program": "dft", "energy_above_hull_meV_per_atom": 13, "magnetic_order": "none"}, "notes_on_the_results": {"notes": ["The remaining notes are on the crystal's structure and ground state.", "The crystal lies 13 meV per atom above another structure of this formula, a measured one (COD 9007624) in space group I4_1/amd."]}, "run_times": {"this_property": ["HSE06 single point (24 atoms, 12 k-points): 27 s on 16 vCPUs (Intel Xeon).", "HSE06 DFPT permittivity and Born charges with their ground state (24 atoms, 12 k-points, further k-points of its own for the field's response): 2.6 min on 16 vCPUs (Intel Xeon).", "Together these used 49 vCPU-minutes."]}}